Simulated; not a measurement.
{"material": "HfO2 with Zr on 25% of the cation sites, with the dopants filling adjacent cation planes in turn, normal to the polar phase's a axis, stress-free", "wanted": "its permittivity, stiffness and piezoelectric constants", "series": ["HfO2 with 8 Zr on cation sites, in a cell of 32 formula units, stress-free: the dopants' arrangement changes", "HfO2 with n Zr on cation sites, in a cell of 32 formula units, with the dopants filling adjacent cation planes in turn, normal to the polar phase's a axis, stress-free: the number n changes"], "method": "Plane-wave PAW DFT in our DFT code, at 0 K, in a neutral periodic cell of 32 formula units, Hf24Zr8O64, with a smooth cutoff centred at 570 eV (510 in HSE06). Structures were searched with the learned potential PET-MAD, and relaxed on the forces of r²SCAN+rVV10. The search for the tetragonal phase leans against forms in which Hf and Zr lose their eighth bond, so such a form can lie lower. The cell's edges are relaxed and its angles held, but for the monoclinic one. Values in r²SCAN, PBEsol, LDA and HSE06 are each relaxed again in that functional, on its own lattice. Gaps are between the last filled and the first empty level on four k-points that include Γ, after a search for lower electronic states. Optical permittivities and Born charges are by perturbation theory, on k-points that our DFT code refines. The ions' harmonic response, the stiffness and the Berry phases are by finite differences on the k-point (¼, ¼, ¼), and in HSE06 on those four points.", "definitions": "Permittivities are relative and at fixed strain, stiffnesses are at fixed field, and piezoelectric constants are the proper ones. All are those of one domain, with no part from moving walls, hopping defects or a change of phase. Axes 1, 2 and 3 are x, y and z, which lie along or near each cell's a, b and c. In the polar phase a is the long axis, and c points along the polarisation as counted from the fluorite structure. The tetragonal phase has a cell like the fluorite's, and its fourfold axis is that of its largest shift, which is usually a. d33f is along c, with the plane across it clamped. A mean is a third of the trace. The effective polar frequency is that at which one vibration with all the Born charges' strength would give the ions' part of the permittivity. The shifts are means along axis 3, for a field or a strain along it, and linearity is tested only there. Coordinations are Hoppe's effective ones.", "known_errors": ["Mean errors of r²SCAN+rVV10 against measurements at room temperature, with marks that were set beforehand: monoclinic and polar fluorites' static permittivity, 17% on 4 values (mark 25%); bulk yttria-stabilised zirconia's static permittivity, 21% on 4 values (mark 20%) and 44% on 1 change with doping, which misses; doped tetragonal and cubic films' static permittivity, 41% on 6 values (mark 25%), which misses; yttria-stabilised zirconia's optical permittivity, 9% on 1 value (mark 10%).", "For HfO2 and its alloys alone, the sizes were off by these amounts: static permittivity −31 to +145% (8 values).", "For ZrO2 and its alloys alone, the sizes were off by these amounts: static permittivity −11 to +27% (6 values); optical permittivity +9% (1 value).", "Laboratories differ by up to about half on these permittivities. Stiffnesses, piezoelectric constants, strained films and uncompensated vacancies weren't checked against measurements.", "Against denser k-meshes, in one or two doped cells, the semilocal permittivities, stiffnesses and e33 moved by 0.2% at most, and the shears' e by under 2%, but the one k-point splits tetragonal HfO2's two equal principal values by up to 6%.", "In 16 polar cells VASP, along our DFT code's patterns of shifts, differed on average by 2.9% in the ions' part of ε33, 3.7% in e33 and 0.6% in C33.", "In 3 doped hafnias, the standard deviation between two or three quasi-random arrangements was 0 to 2% in the monoclinic phase's mean static permittivity, 1 to 5% in the polar one's, 18 to 39% in the tetragonal one's and 7 to 43% in e33.", "In 5 doped zirconias, the standard deviation between two or three quasi-random arrangements was 0 to 1% in the monoclinic phase's mean static permittivity, 1 to 10% in the polar one's, 2 to 7% in the tetragonal one's and 3 to 32% in e33."], "doubts": ["Some of these results are doubtful; see the notes after them."], "phases": {"polar orthorhombic (Pca2₁)": {"mean_static_permittivity": {"r²SCAN+rVV10": 21.9, "r²SCAN": 22.6, "PBEsol": 23.2, "LDA": 21.9, "HSE06": 21.7}, "static_permittivity_11_22_33": {"r²SCAN+rVV10": [19.3, 23.8, 22.5], "r²SCAN": [19.8, 24.7, 23.2], "PBEsol": [20.5, 25.7, 23.4], "LDA": [19.5, 24.3, 21.9], "HSE06": [19.0, 23.6, 22.5]}, "mean_optical_permittivity": {"r²SCAN+rVV10": 4.82, "r²SCAN": 4.79, "PBEsol": 5.23, "LDA": 5.25, "HSE06": 4.49}, "e33_C_per_m2": {"r²SCAN+rVV10": -1.46, "r²SCAN": -1.33, "PBEsol": -1.39, "LDA": -1.55, "HSE06": -1.32}, "e31_C_per_m2": {"r²SCAN+rVV10": -1.58, "r²SCAN": -1.84, "PBEsol": -1.53, "LDA": -1.25, "HSE06": -1.88}, "e32_C_per_m2": {"r²SCAN+rVV10": -1.56, "r²SCAN": -1.56, "PBEsol": -1.5, "LDA": -1.45, "HSE06": -1.5}, "e15_C_per_m2": {"r²SCAN+rVV10": -0.24, "r²SCAN": -0.29, "PBEsol": -0.23, "LDA": -0.17, "HSE06": -0.31}, "e24_C_per_m2": {"r²SCAN+rVV10": 0.66, "r²SCAN": 0.65, "PBEsol": 0.71, "LDA": 0.72, "HSE06": 0.57}, "d33_pm_per_V": {"r²SCAN+rVV10": -2.2, "r²SCAN": -1.7, "PBEsol": -2.2, "LDA": -2.8, "HSE06": -1.7}, "d31_pm_per_V": {"r²SCAN+rVV10": -2.4, "r²SCAN": -3.6, "PBEsol": -2.5, "LDA": -1.2, "HSE06": -3.8}, "d32_pm_per_V": {"r²SCAN+rVV10": -2.1, "r²SCAN": -2.0, "PBEsol": -2.1, "LDA": -2.1, "HSE06": -1.7}, "d15_pm_per_V": {"r²SCAN+rVV10": -2.4, "r²SCAN": -3.2, "PBEsol": -2.6, "LDA": -1.7, "HSE06": -3.4}, "d24_pm_per_V": {"r²SCAN+rVV10": 6.8, "r²SCAN": 6.9, "PBEsol": 7.9, "LDA": 7.7, "HSE06": 5.8}, "d33f_pm_per_V": {"r²SCAN+rVV10": -3.67, "r²SCAN": -3.3, "PBEsol": -3.63, "LDA": -3.91, "HSE06": -3.22}, "C11_C22_C33_GPa": {"r²SCAN+rVV10": [406, 412, 399], "r²SCAN": [383, 410, 403], "PBEsol": [389, 394, 383], "LDA": [426, 413, 395], "HSE06": [378, 420, 411]}, "C23_C13_C12_GPa": {"r²SCAN+rVV10": [133, 118, 157], "r²SCAN": [132, 110, 146], "PBEsol": [130, 118, 153], "LDA": [139, 134, 172], "HSE06": [133, 107, 144]}, "C44_C55_C66_GPa": {"r²SCAN+rVV10": [97, 98, 139], "r²SCAN": [95, 92, 134], "PBEsol": [89, 91, 131], "LDA": [94, 101, 142], "HSE06": [98, 91, 133]}, "Hill_bulk_and_shear_moduli_GPa": {"r²SCAN+rVV10": [225, 119], "r²SCAN": [219, 116], "PBEsol": [218, 112], "LDA": [236, 118], "HSE06": [219, 117]}, "gap_eV": {"r²SCAN+rVV10": 4.69, "r²SCAN": 4.68, "PBEsol": 4.14, "LDA": 4.16, "HSE06": 5.86}, "lattice_constants_A": {"r²SCAN+rVV10": [5.241, 5.029, 5.053], "r²SCAN": [5.257, 5.04, 5.068], "PBEsol": [5.235, 5.026, 5.048], "LDA": [5.19, 4.987, 5.005], "HSE06": [5.25, 5.04, 5.067]}, "what_explains_them_in_r²SCAN+rVV10": {"volume_per_cation_site_A3": 33.29, "density_g_per_cm3": 9.41, "by_element": {"Zr": {"coordination": 6.8, "bond_A": 2.145, "bader_charge_e": 2.69, "mean_born_charge_e": 5.29, "shift_against_O_pm_per_MV_per_cm": 0.75, "shift_against_O_pm_per_percent_of_strain": -1.14}, "Hf": {"coordination": 6.8, "bond_A": 2.133, "bader_charge_e": 2.73, "mean_born_charge_e": 5.23, "shift_against_O_pm_per_MV_per_cm": 0.69, "shift_against_O_pm_per_percent_of_strain": -1.04}, "O": {"coordination": 3.4, "bond_A": 2.134, "bader_charge_e": -1.36, "mean_born_charge_e": -2.62}}, "anions'_mean_polar_shift_A": 0.288, "effective_polar_frequency_per_cm": 311, "ions'_part_of_the_permittivity_33": {"linear": 17.8, "between fields of ±1 MV/cm": 17.8}, "with_the_ions_clamped": {"e33_C_per_m2": 0.63, "C33_GPa": 446}, "ions'_part_of_e33_C_per_m2": {"linear": -2.1, "between strains of ±0.5%": -2.1}}}, "tetragonal (P4₂/nmc)": {"mean_static_permittivity": {"r²SCAN+rVV10": 72.9, "r²SCAN": 111.3, "PBEsol": 76.6, "LDA": 51.6, "HSE06": 74.5}, "static_permittivity's_principal_values": {"r²SCAN+rVV10": [17.1, 99.1, 102.5], "r²SCAN": [17.0, 153.6, 163.3], "PBEsol": [18.3, 103.3, 108.1], "LDA": [18.6, 67.2, 69.0], "HSE06": [17.4, 103.1, 103.1]}, "mean_optical_permittivity": {"r²SCAN+rVV10": 4.85, "r²SCAN": 4.82, "PBEsol": 5.28, "LDA": 5.32, "HSE06": 4.54}, "Hill_bulk_and_shear_moduli_GPa": {"r²SCAN+rVV10": [206, 74]}, "gap_eV": {"r²SCAN+rVV10": 4.93, "r²SCAN": 4.94, "PBEsol": 4.32, "LDA": 4.25, "HSE06": 6.07}, "lattice_constants_A": {"r²SCAN+rVV10": [5.184, 5.055, 5.055], "r²SCAN": [5.207, 5.066, 5.066], "PBEsol": [5.171, 5.051, 5.051], "LDA": [5.104, 5.01, 5.01], "HSE06": [5.19, 5.062, 5.062]}, "share_of_Hf_and_Zr_with_eight_bonds_of_those_that_vacancies_allow": {"r²SCAN+rVV10": 1.0, "r²SCAN": 1.0, "PBEsol": 1.0, "LDA": 1.0, "HSE06": 1.0}, "what_explains_them_in_r²SCAN+rVV10": {"volume_per_cation_site_A3": 33.11, "density_g_per_cm3": 9.462, "by_element": {"Zr": {"coordination": 6.6, "bond_A": 2.149, "bader_charge_e": 2.7, "mean_born_charge_e": 5.38, "shift_against_O_pm_per_MV_per_cm": 3.13}, "Hf": {"coordination": 6.6, "bond_A": 2.142, "bader_charge_e": 2.74, "mean_born_charge_e": 5.3, "shift_against_O_pm_per_MV_per_cm": 3.93}, "O": {"coordination": 3.3, "bond_A": 2.144, "bader_charge_e": -1.36, "mean_born_charge_e": -2.66}}, "anions'_mean_tetragonal_shift_along_a_b_c_A": [0.27, 0.0, 0.0], "effective_polar_frequency_per_cm": 157, "ions'_part_of_the_permittivity_33": {"linear": 95.8, "between fields of ±1 MV/cm": 92.5}}}, "monoclinic (P2₁/c)": {"mean_static_permittivity": {"r²SCAN+rVV10": 17.9, "r²SCAN": 18.2, "PBEsol": 18.8, "LDA": 18.0, "HSE06": 17.5}, "static_permittivity's_principal_values": {"r²SCAN+rVV10": [14.6, 18.7, 20.4], "r²SCAN": [15.0, 18.9, 20.8], "PBEsol": [15.4, 19.5, 21.6], "LDA": [14.6, 18.6, 20.7], "HSE06": [14.7, 18.0, 19.8]}, "mean_optical_permittivity": {"r²SCAN+rVV10": 4.66, "r²SCAN": 4.63, "PBEsol": 5.04, "LDA": 5.06, "HSE06": 4.33}, "Hill_bulk_and_shear_moduli_GPa": {"r²SCAN+rVV10": [186, 102]}, "gap_eV": {"r²SCAN+rVV10": 4.32, "r²SCAN": 4.3, "PBEsol": 3.74, "LDA": 3.75, "HSE06": 5.45}, "lattice_constants_A": {"r²SCAN+rVV10": [5.267, 5.099, 5.196], "r²SCAN": [5.303, 5.123, 5.193], "PBEsol": [5.28, 5.106, 5.183], "LDA": [5.22, 5.057, 5.152], "HSE06": [5.307, 5.132, 5.18]}, "what_explains_them_in_r²SCAN+rVV10": {"angles_deg": [90.0, 90.0, 99.2], "volume_per_cation_site_A3": 34.44, "density_g_per_cm3": 9.098, "by_element": {"Zr": {"coordination": 6.7, "bond_A": 2.139, "bader_charge_e": 2.68, "mean_born_charge_e": 5.25, "shift_against_O_pm_per_MV_per_cm": 0.54}, "Hf": {"coordination": 6.7, "bond_A": 2.127, "bader_charge_e": 2.72, "mean_born_charge_e": 5.16, "shift_against_O_pm_per_MV_per_cm": 0.49}, "O": {"coordination": 3.4, "bond_A": 2.131, "bader_charge_e": -1.36, "mean_born_charge_e": -2.59}}, "effective_polar_frequency_per_cm": 347, "ions'_part_of_the_permittivity_33": {"linear": 13.9, "between fields of ±1 MV/cm": 13.9}}}}, "changes": {"from": "HfO2 with Zr on 25% of the cation sites, stress-free", "the polar phase's mean static permittivity": {"r²SCAN+rVV10": 0.0, "r²SCAN": 0.0, "PBEsol": 0.0, "LDA": 0.0, "HSE06": 0.0, "methods_agree_on_the_sign": "too close to tell"}, "the polar phase's e33, in C/m²": {"r²SCAN+rVV10": 0.0, "r²SCAN": -0.01, "PBEsol": 0.0, "LDA": -0.01, "HSE06": 0.0, "methods_agree_on_the_sign": "too close to tell"}, "the polar phase's d33 with its plane clamped, in pm/V": {"r²SCAN+rVV10": -0.02, "r²SCAN": -0.02, "PBEsol": -0.01, "LDA": -0.02, "HSE06": -0.01, "methods_agree_on_the_sign": "too close to tell"}, "the tetragonal phase's mean static permittivity": {"r²SCAN+rVV10": 4.0, "r²SCAN": 15.3, "PBEsol": 3.7, "LDA": 1.0, "HSE06": 3.4, "methods_agree_on_the_sign": "yes"}, "the monoclinic phase's mean static permittivity": {"r²SCAN+rVV10": 0.0, "r²SCAN": 0.0, "PBEsol": 0.0, "LDA": 0.0, "HSE06": 0.0, "methods_agree_on_the_sign": "too close to tell"}}, "r²SCAN+rVV10_structure_of_the_polar_phase": {"cell_A": [[10.482, 0.0, 0.0], [0.0, 10.058, 0.0], [0.0, 0.0, 10.106]], "fractional_positions": {"Zr": "0.9842 0.9915 0.0005; 0.9842 0.9915 0.5005; 0.0158 0.7585 0.7505; 0.0158 0.7585 0.2505; 0.9842 0.4915 0.0005; 0.9842 0.4915 0.5005; 0.0158 0.2585 0.7505; 0.0158 0.2585 0.2505", "Hf": "0.7653 0.9911 0.7498; 0.7653 0.9911 0.2498; 0.7330 0.7590 0.0000; 0.7330 0.7590 0.5000; 0.7653 0.4911 0.7498; 0.7653 0.4911 0.2498; 0.7330 0.2590 0.0000; 0.7330 0.2590 0.5000; 0.4838 0.9915 0.0000; 0.4838 0.9915 0.5000; 0.5162 0.7585 0.7500; 0.5162 0.7585 0.2500; 0.4838 0.4915 0.0000; 0.4838 0.4915 0.5000; 0.5162 0.2585 0.7500; 0.5162 0.2585 0.2500; 0.2670 0.9910 0.7500; 0.2670 0.9910 0.2500; 0.2346 0.7589 0.9998; 0.2346 0.7589 0.4998; 0.2670 0.4910 0.7500; 0.2670 0.4910 0.2500; 0.2346 0.2589 0.9998; 0.2346 0.2588 0.4998", "O": "0.8655 0.8549 0.8750; 0.8817 0.8553 0.6248; 0.8655 0.8549 0.3750; 0.8817 0.8553 0.1248; 0.9339 0.5875 0.8167; 0.8151 0.5902 0.5689; 0.9339 0.5875 0.3167; 0.8151 0.5902 0.0689; 0.8655 0.3549 0.8750; 0.8817 0.3553 0.6248; 0.8655 0.3549 0.3750; 0.8817 0.3553 0.1248; 0.9339 0.0875 0.8167; 0.8151 0.0902 0.5689; 0.9339 0.0875 0.3167; 0.8151 0.0902 0.0689; 0.6164 0.8950 0.8747; 0.6326 0.8952 0.6248; 0.6164 0.8950 0.3747; 0.6326 0.8952 0.1248; 0.6838 0.6607 0.8188; 0.5656 0.6609 0.5688; 0.6838 0.6607 0.3188; 0.5656 0.6609 0.0688; 0.6164 0.3950 0.8747; 0.6326 0.3952 0.6248; 0.6164 0.3950 0.3747; 0.6326 0.3952 0.1248; 0.6838 0.1607 0.8188; 0.5656 0.1609 0.5688; 0.6838 0.1607 0.3188; 0.5656 0.1609 0.0688; 0.3674 0.8548 0.8747; 0.3836 0.8550 0.6247; 0.3674 0.8548 0.3748; 0.3836 0.8550 0.1247; 0.4345 0.5891 0.8188; 0.3162 0.5893 0.5688; 0.4345 0.5891 0.3188; 0.3162 0.5893 0.0688; 0.3674 0.3548 0.8747; 0.3836 0.3550 0.6247; 0.3674 0.3548 0.3748; 0.3836 0.3550 0.1247; 0.4345 0.0891 0.8188; 0.3162 0.0893 0.5688; 0.4345 0.0891 0.3188; 0.3162 0.0893 0.0688; 0.1184 0.8947 0.8748; 0.1345 0.8951 0.6250; 0.1184 0.8947 0.3748; 0.1345 0.8951 0.1250; 0.1849 0.6598 0.8189; 0.0661 0.6625 0.5667; 0.1849 0.6598 0.3189; 0.0661 0.6625 0.0667; 0.1184 0.3947 0.8748; 0.1345 0.3951 0.6250; 0.1184 0.3947 0.3748; 0.1345 0.3951 0.1250; 0.1849 0.1598 0.8189; 0.0661 0.1625 0.5667; 0.1849 0.1598 0.3189; 0.0661 0.1625 0.0666"}}, "notes_on_the_results": {"doubts": ["The methods disagree widely on the tetragonal phase's mean static permittivity: from 51.6 to 111.3."]}, "run_times": ["one phase's search with PET-MAD, and its r²SCAN+rVV10 relaxations in our DFT code, 6 runs (96 atoms): 74 to 156 s each on 8 vCPUs (AMD EPYC, Intel Xeon).", "r²SCAN+rVV10 relaxations and responses to fields and strains, for 3 phases, in our DFT code (96 atoms): 4,700 s on 16 vCPUs (Intel Xeon 6975P-C).", "the phases relaxed again in r²SCAN, in our DFT code, with steps from PET-MAD (96 atoms): 304 s on 8 vCPUs (AMD EPYC).", "r²SCAN relaxations and responses to fields and strains, for 3 phases, in our DFT code (96 atoms): 2,227 s on 16 vCPUs (AMD EPYC 9R45).", "the phases relaxed again in PBEsol, in our DFT code, with steps from PET-MAD (96 atoms): 136 s on 8 vCPUs (Intel Xeon).", "PBEsol relaxations and responses to fields and strains, for 3 phases, in our DFT code (96 atoms): 3,948 s on 16 vCPUs (AMD EPYC 9755).", "the phases relaxed again in LDA, in our DFT code, with steps from PET-MAD (96 atoms): 545 s on 8 vCPUs (Intel Xeon).", "LDA relaxations and responses to fields and strains, for 3 phases, in our DFT code (96 atoms): 1,608 s on 16 vCPUs (AMD EPYC).", "HSE06 relaxations and responses to fields and strains, for 3 phases, in our DFT code (96 atoms): 20,053 s on 16 vCPUs (AMD EPYC)."]}